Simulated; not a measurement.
{"material": "GaSe on Bi₂Se₃", "family": "stacked monolayers of unlike semiconductors", "design": {"first": "Bi2Se3", "second": "GaSe"}, "what": "The band offsets of one monolayer on another. The barrier for an electron is the second sheet's conduction edge less the first's, and for a hole the first's valence edge less the second's. Where a sheet's two faces are of different elements, the one named last faces the other sheet. A polar sheet's free structure may be given either way up. No sheet's stability was tested. Structures are Cartesian, in Å.", "method": "The programs are VASP 6.6.1 (our patched build r9) and our DFT code, both without spin polarisation. Each free sheet is relaxed in r²SCAN+rVV10 in VASP, within its structure type, after a rough relaxation in PBEsol. Its band edges against the vacuum are from HSE06 in VASP, plus a shift by spin–orbit coupling. Its r²SCAN edges, which are given for comparison, are also VASP's, without the coupling. For Bi₂Se₃, the spin–orbit shift is the difference between HSE06's bands with and without the coupling, in our DFT code. That sheet's bands are then interpolated onto a finer k-mesh, with the help of r²SCAN's bands with the coupling, also from our DFT code. For GaSe, the spin–orbit shift is from r²SCAN in VASP. A slightly strained common cell gives the spacing, the binding and the dipole that joining makes, which is added to the offsets. The stack is relaxed in r²SCAN+rVV10 in VASP, with no dipole correction. Its binding and dipole are from single points in r²SCAN+rVV10 in our DFT code, with a dipole correction and without spin–orbit coupling. The common cell stands for a twisted or incommensurate stack, on which the spacing and binding depend. The sheets' mixing of states and screening of each other are left out, as are excitons, and an alloy is one ordered cell. The check against measurements used only VASP, with spin–orbit shifts from r²SCAN, so the steps in our DFT code are untested against measurement.", "check_against_measurements": {"summary": "No barrier for electrons was scored against a measurement in this family. Five between dichalcogenides of Mo, W or Pt were missed by 0.07 eV on average (Baranowski 2017, Li 2021, Catanzaro 2023, Zhao 2024, Zhang 2025). The one that was found for another sheet, from MoS₂ into BN, is converted from two measurements for holes that disagree (Xing 2020, Huberich 2026), and the calculation is 1.3 eV under their mean. The barrier for holes failed its check, mostly through doubtful measurements that it missed by up to 2.8 eV, as from WSe₂ into SnS₂ (Zribi 2019). It was 0.4 to 0.5 eV too small into BN from three dichalcogenides (Ulstrup 2019, Sushko 2020, Magorrian 2022), and 0.4 too large from MoSe₂ into PbI₂ (Xiao 2020). From WS₂ into GaS it is 0.97 eV, against 0.58 for stoichiometric GaS and 0.92 for a sulphur-poor film (Lu 2021). The least change below is a guess from those misses. No binding energy was checked.", "properties": {"barrier for electrons": {"bar": "unchecked", "least_change_taken_as_resolved": "0.6 eV"}}, "failed": {"barrier for holes": "an error in a change of 1.12 eV, against a bar of 0.35 and 1.07 for predicting no change, mostly through three doubtful measurements among nine"}}, "caution": "Some of these results are doubtful; see the notes after them.", "first": {"name": "Bi2Se3", "formula": "Bi2Se3", "structure_type": "five planes, like Bi₂Te₃", "edges_against_the_facing_vacuum_eV": {"r2SCAN": {"valence": -6.202, "conduction": -4.97}, "HSE06": {"valence": -6.421, "conduction": -4.964}, "HSE06_with_spin_orbit_shift": {"valence": -6.317, "conduction": -5.525}}, "edges_in_this_cell's_zone": ["0.41 Å⁻¹ from Γ", "Γ"], "gap_eV": 0.792, "least_direct_gap_eV": 1.094, "vacuum_rise_from_far_to_facing_side_eV": -0.0, "before_relaxing": {"symbols": ["Se", "Bi", "Se", "Bi", "Se"], "cell": [[4.23, 0.0, 0.0], [-2.115, 3.663287, 0.0], [0.0, 0.0, 19.64]], "positions": [[0.0, 0.0, 7.0], [0.0, 2.442192, 8.41], [2.115, 1.221096, 9.82], [0.0, 0.0, 11.23], [0.0, 2.442192, 12.64]]}, "relaxed": {"symbols": ["Se", "Bi", "Se", "Bi", "Se"], "cell": [[4.131116, 0.0, 0.0], [-2.065558, 3.577652, 0.0], [0.0, 0.0, 21.00581]], "positions": [[0.0, 0.0, 7.0], [0.0, 2.385101, 8.558279], [2.065558, 1.192551, 10.502905], [-0.0, 0.0, 12.447531], [0.0, 2.385101, 14.00581]]}}, "second": {"name": "GaSe", "formula": "GaSe", "structure_type": "like GaSe, with pairs of bonded cations", "edges_against_the_facing_vacuum_eV": {"r2SCAN": {"valence": -6.069, "conduction": -3.491}, "HSE06": {"valence": -6.356, "conduction": -3.353}, "HSE06_with_spin_orbit_shift": {"valence": -6.333, "conduction": -3.35}}, "edges_in_this_cell's_zone": ["0.28 Å⁻¹ from Γ", "Γ"], "gap_eV": 2.983, "least_direct_gap_eV": 3.05, "vacuum_rise_from_far_to_facing_side_eV": 0.0, "before_relaxing": {"symbols": ["Se", "Ga", "Ga", "Se"], "cell": [[3.7268, 0.0, 0.0], [-1.8634, 3.227503, 0.0], [0.0, 0.0, 18.655148]], "positions": [[0.0, 2.151669, 7.0], [0.0, 0.0, 8.107574], [0.0, 0.0, 10.547574], [0.0, 2.151669, 11.655148]]}, "relaxed": {"symbols": ["Se", "Ga", "Ga", "Se"], "cell": [[3.751026, 0.0, 0.0], [-1.875513, 3.248484, 0.0], [0.0, 0.0, 18.760122]], "positions": [[-0.0, 2.165656, 7.0], [-0.0, 0.0, 8.164081], [-0.0, 0.0, 10.596041], [-0.0, 2.165656, 11.760122]]}}, "alignment": "type I, with both carriers lowest in Bi₂Se₃", "barriers_from_first_into_second_eV": {"electron": 2.096, "hole": 0.095}, "stack": {"principal_strains": [[0.0149, 0.0149], [-0.0143, -0.0143]], "spacing_A": 3.455, "rigid_binding_meV_per_A2": 12.65, "rise_of_second_sheet_by_the_dipole_eV": -0.079, "before_relaxing": {"symbols": ["Se", "Bi", "Se", "Bi", "Se", "Se", "Bi", "Se", "Bi", "Se", "Se", "Bi", "Se", "Bi", "Se", "Se", "Bi", "Se", "Bi", "Se", "Se", "Bi", "Se", "Bi", "Se", "Se", "Bi", "Se", "Bi", "Se", "Se", "Bi", "Se", "Bi", "Se", "Se", "Ga", "Ga", "Se", "Se", "Ga", "Ga", "Se", "Se", "Ga", "Ga", "Se", "Se", "Ga", "Ga", "Se", "Se", "Ga", "Ga", "Se", "Se", "Ga", "Ga", "Se", "Se", "Ga", "Ga", "Se", "Se", "Ga", "Ga", "Se", "Se", "Ga", "Ga", "Se"], "cell": [[11.09267, 0.0, 0.0], [-5.546335, 9.606533, 0.0], [0.0, 0.0, 29.041932]], "positions": [[7.131002, 1.372362, 7.0], [4.754002, 0.914908, 8.558279], [5.546335, 3.202178, 10.502905], [7.131002, 1.372362, 12.447531], [4.754002, 0.914908, 14.00581], [6.338669, 5.489447, 7.0], [3.961668, 5.031994, 8.558279], [4.754001, 7.319263, 10.502905], [6.338669, 5.489447, 12.447531], [3.961668, 5.031994, 14.00581], [3.169334, 2.744724, 7.0], [0.792334, 2.28727, 8.558279], [1.584667, 4.574539, 10.502905], [3.169334, 2.744724, 12.447531], [0.792334, 2.28727, 14.00581], [0.0, 0.0, 7.0], [3.169335, 9.149079, 8.558279], [9.508002, 1.829816, 10.502905], [0.0, 0.0, 12.447531], [3.169335, 9.149079, 14.00581], [2.377001, 6.861809, 7.0], [0.0, 6.404355, 8.558279], [0.792333, 8.691625, 10.502905], [2.377001, 6.861809, 12.447531], [0.0, 6.404355, 14.00581], [-0.792334, 4.117086, 7.0], [7.923336, 3.659632, 8.558279], [-2.377001, 5.946901, 10.502905], [-0.792334, 4.117086, 12.447531], [7.923336, 3.659632, 14.00581], [-1.584667, 8.234171, 7.0], [-3.961667, 7.776717, 8.558279], [2.377, 0.457454, 10.502905], [-1.584667, 8.234171, 12.447531], [-3.961667, 7.776717, 14.00581], [-1.538778, 5.506963, 22.041932], [-3.387557, 6.574355, 20.877851], [-3.387557, 6.574355, 18.445891], [-1.538778, 5.506963, 17.28181], [2.158778, 5.506963, 22.041932], [0.31, 6.574355, 20.877851], [0.31, 6.574355, 18.445891], [2.158778, 5.506963, 17.28181], [5.856335, 5.506963, 22.041932], [4.007557, 6.574355, 20.877851], [4.007557, 6.574355, 18.445891], [5.856335, 5.506963, 17.28181], [0.31, 2.304785, 22.041932], [-1.538778, 3.372178, 20.877851], [-1.538778, 3.372178, 18.445891], [0.31, 2.304785, 17.28181], [4.007557, 2.304785, 22.041932], [2.158778, 3.372178, 20.877851], [2.158778, 3.372178, 18.445891], [4.007557, 2.304785, 17.28181], [7.705113, 2.304785, 22.041932], [5.856335, 3.372178, 20.877851], [5.856335, 3.372178, 18.445891], [7.705113, 2.304785, 17.28181], [-3.387557, 8.70914, 22.041932], [0.31, 0.17, 20.877851], [0.31, 0.17, 18.445891], [-3.387557, 8.70914, 17.28181], [0.31, 8.70914, 22.041932], [4.007557, 0.17, 20.877851], [4.007557, 0.17, 18.445891], [0.31, 8.70914, 17.28181], [4.007557, 8.70914, 22.041932], [7.705113, 0.17, 20.877851], [7.705113, 0.17, 18.445891], [4.007557, 8.70914, 17.28181]]}, "relaxed": {"symbols": ["Se", "Bi", "Se", "Bi", "Se", "Se", "Bi", "Se", "Bi", "Se", "Se", "Bi", "Se", "Bi", "Se", "Se", "Bi", "Se", "Bi", "Se", "Se", "Bi", "Se", "Bi", "Se", "Se", "Bi", "Se", "Bi", "Se", "Se", "Bi", "Se", "Bi", "Se", "Se", "Ga", "Ga", "Se", "Se", "Ga", "Ga", "Se", "Se", "Ga", "Ga", "Se", "Se", "Ga", "Ga", "Se", "Se", "Ga", "Ga", "Se", "Se", "Ga", "Ga", "Se", "Se", "Ga", "Ga", "Se", "Se", "Ga", "Ga", "Se", "Se", "Ga", "Ga", "Se"], "cell": [[11.09267, 0.0, 0.0], [-5.546335, 9.606533, 0.0], [0.0, 0.0, 29.194288]], "positions": [[7.129353, 1.371939, 7.002583], [4.754887, 0.918737, 8.532372], [5.544821, 3.202263, 10.457263], [7.12802, 1.372085, 12.400045], [4.754002, 0.908144, 13.938195], [6.338976, 5.4905, 7.002193], [3.962512, 5.030973, 8.534094], [4.751149, 7.321337, 10.464298], [6.336729, 5.489279, 12.401907], [3.961877, 5.031169, 13.94255], [3.166881, 2.745416, 7.002545], [0.790815, 2.287959, 8.530415], [1.584803, 4.575837, 10.467127], [3.172955, 2.747072, 12.397932], [0.805109, 2.286608, 13.908803], [-0.000946, 0.000823, 7.0], [3.170155, 9.147807, 8.530457], [9.507867, 1.831866, 10.469759], [-0.000499, -0.002235, 12.387556], [3.152556, 9.160573, 13.92199], [2.376812, 6.863613, 7.003334], [-0.002111, 6.404686, 8.531489], [0.790172, 8.69297, 10.470453], [2.371872, 6.858913, 12.403676], [0.005038, 6.407369, 13.945293], [-0.792711, 4.11679, 7.003325], [7.919035, 3.660645, 8.533581], [-2.376056, 5.946912, 10.465827], [-0.796426, 4.124339, 12.397388], [7.925069, 3.672128, 13.935778], [-1.585845, 8.234826, 7.00363], [-3.963239, 7.777614, 8.531357], [2.375805, 0.454967, 10.470128], [-1.580876, 8.234504, 12.403943], [-3.97162, 7.762497, 13.926846], [-1.538656, 5.507464, 22.193969], [-3.38613, 6.571713, 21.005495], [-3.385605, 6.574486, 18.571365], [-1.542895, 5.50539, 17.377045], [2.157692, 5.506939, 22.193759], [0.310132, 6.571439, 21.00422], [0.30933, 6.575771, 18.568782], [2.154856, 5.508918, 17.37616], [5.857502, 5.50556, 22.192625], [4.008519, 6.568046, 21.00608], [4.011074, 6.565693, 18.572448], [5.862077, 5.508854, 17.373197], [0.309481, 2.30496, 22.192568], [-1.540916, 3.371315, 21.009369], [-1.548108, 3.378857, 18.580241], [0.301164, 2.306331, 17.415923], [4.008369, 2.304393, 22.193129], [2.160295, 3.370806, 21.008427], [2.162809, 3.380526, 18.577969], [4.002099, 2.312414, 17.381093], [7.704045, 2.301955, 22.192978], [5.857674, 3.369162, 21.005051], [5.857459, 3.374944, 18.56942], [7.703865, 2.293883, 17.386381], [-3.384595, 8.70776, 22.193551], [0.312188, 0.165806, 21.012083], [0.315627, 0.168889, 18.586997], [-3.379758, 8.720714, 17.396264], [0.310741, 8.70665, 22.194288], [4.011547, 0.167773, 21.006859], [4.017147, 0.176423, 18.574339], [0.312988, 8.708966, 17.373449], [4.007705, 8.705799, 22.193114], [7.706065, 0.164117, 21.006727], [7.705039, 0.165364, 18.575025], [4.019616, 8.70441, 17.401386]]}}, "notes_on_the_results": {"warnings": ["One barrier is too near zero for this method to settle the type of alignment."]}, "run_times": ["HSE06 bands of a free sheet in our DFT code, on 12×12 k-points (5 atoms): 28 s on 16 vCPUs (Intel Xeon).", "HSE06 bands of a free sheet with spin–orbit coupling in our DFT code, on 12×12 k-points (5 atoms): 960 s on 16 vCPUs (Intel Xeon).", "r²SCAN bands of a free sheet with spin–orbit coupling in our DFT code, on 24×24 k-points (5 atoms): 79 s on 16 vCPUs (Intel Xeon).", "single point in r²SCAN+rVV10, in our DFT code (71 atoms): 57 s on 16 vCPUs (Intel Xeon).", "single point in r²SCAN+rVV10, in our DFT code, 2 runs (35 to 36 atoms): 25 to 27 s each on 8 vCPUs (AMD EPYC)."]}